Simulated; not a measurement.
{"formula": "Ba4MgAg", "space_group": "P4/mmm", "property": "Bader charges", "method": {"name": "r²SCAN, with Bader's analysis of the density", "program": "our DFT code", "known_error": "In our tests on over 100 crystals, our DFT code's and VASP's mean charges of an element differed by 0.01 e in the median, and by about 0.3 e at most, in perchlorates, where our DFT code's match a calculation with all the electrons."}, "notes": ["Sites are numbered by element in the order of the structure's list, and are given only where an element's atoms differ by 0.05 e or more.", "A Bader charge is not an oxidation state: in a salt it's usually smaller, and in an alloy it also counts how the atoms share the space.", "Our own script averages the atoms' charges, and gives any maximum of the density on a bond between two like atoms of a non-metal or metalloid to those atoms.", "Electrons between the atoms, as in an electride, count as an atom's unless the density has a maximum there.", "The remaining notes are on the crystal's structure and ground state.", "r²SCAN can give a metal moments that are too large, or that the real one lacks, and can choose the wrong order."], "caution": "The crystal's structure or ground state is in some doubt; see the notes after the results.", "structure": {"cell": {"a": 4.221, "c": 15.978}, "sites": [["Ba", "2g", 0, 0, 0.3788], ["Ba", "2h", 0.5, 0.5, 0.1411], ["Mg", "1a", 0, 0, 0], ["Ag", "1d", 0.5, 0.5, 0.5]], "relaxed_in": "r²SCAN", "starting_structure": "a calculated one from the Alexandria database"}, "values": {"mean_charges_e": {"Ba": 0.69, "Mg": -1.25, "Ag": -1.51}, "charges_of_unlike_sites_e": {"Ba1": 0.73, "Ba2": 0.65}, "mean_basin_volumes_Å3": {"Ba": 46.2, "Mg": 52.9, "Ag": 47.0}}, "ground_state": {"method": "r²SCAN", "program": "our DFT code", "energy_above_hull_meV_per_atom": 12, "magnetic_order": "ferromagnetic", "kind_of_order_is_decided_in_this_method": false}, "notes_on_the_results": {"notes": ["The remaining notes are on the crystal's structure and ground state.", "The magnetic order is undecided, since no order with opposed spins was tried."]}, "run_times": {"this_property": ["Our DFT code, r²SCAN single point with Bader charges (6 atoms, 288 k-points, spin-polarised): 96 s on 4 vCPUs (AMD EPYC)."]}}